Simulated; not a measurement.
{"material": "amorphous La₆₄Sr₃₆ oxide", "nominal_atomic_percent": {"La": 27.59, "O": 56.9, "Sr": 15.52}, "how_its_cells_were_made": "The learned potential PET-MAD-S 1.6 cooled 6 melts of about 101 atoms (starting temperature 3500 to 4100 K) at 77 to 800 K/ps, with its pressure corrected to DFT's, to 45% of their starting temperature, and then to 300 K in a few ps. VASP, in r²SCAN+rVV10 without spin, then relaxed each glass's atoms and volume at 0 K. Springs kept the hot anions from pairing. So fast a quench leaves more disorder than a real glass has, and the composition may really crystallise or unmix.", "cell": "Number 1 of 6. One cell's values scatter about the glass's.", "atoms_in_the_cell": {"La": 28, "O": 58, "Sr": 16}, "structure": {"method": "A learned potential's quench, last relaxed in r²SCAN+rVV10 by our DFT code.", "cubic_cell_side_angstrom": 12.393, "positions_angstrom": {"La": [[5.68, 3.5, 1.33], [9.92, 10.63, 2.58], [1.53, 1.23, 8.3], [0.21, 10.97, 5.15], [1.04, 7.55, 10.95], [8.9, 3.14, 3.25], [0.99, 10.2, 1.24], [2.98, 4.64, 7.18], [8.02, 5.22, 10.8], [11.23, 4.41, 0.16], [8.96, 11.61, 5.92], [6.76, 8.81, 5.02], [3.8, 0.49, 0.87], [0.33, 4.61, 4.64], [11.11, 2.04, 6.48], [8.62, 8.29, 8.14], [2.91, 10.97, 10.39], [2.27, 3.95, 1.82], [3.22, 8.43, 7.37], [6.33, 0.51, 3.5], [11.07, 7.19, 2.55], [9.54, 8.7, 12.04], [12.06, 1.31, 2.79], [2.35, 4.13, 10.96], [5.33, 11.36, 7.46], [7.68, 6.39, 1.98], [9.04, 2.05, 9.25], [6.68, 2.25, 6.64]], "O": [[9.18, 9.6, 9.96], [4.36, 1.97, 2.73], [11.77, 8.6, 0.21], [0.6, 3.99, 6.85], [2.58, 5.7, 5.13], [1.64, 11.92, 3.39], [11.33, 12.03, 1.25], [0.48, 5.55, 2.2], [5.22, 0.58, 5.62], [10.75, 12.23, 4.26], [10.29, 6.73, 7.86], [0.82, 2.99, 0.17], [7.54, 6.96, 6.16], [9.73, 0.52, 7.57], [9.55, 5.51, 3.15], [10.76, 10.14, 6.71], [4.21, 6.42, 8.03], [9.41, 3.57, 7.2], [3.03, 6.26, 11.41], [6.68, 5.24, 0.2], [4.08, 5.24, 2.08], [10.43, 2.54, 1.49], [1.69, 9.19, 5.68], [4.5, 9.62, 9.01], [6.08, 8.7, 12.08], [9.04, 8.42, 2.15], [6.95, 3.56, 9.36], [3.6, 0.1, 8.59], [0.26, 5.29, 10.79], [11.03, 3.0, 4.36], [6.71, 0.7, 8.32], [6.89, 4.47, 3.17], [7.23, 6.94, 9.43], [9.51, 6.31, 0.11], [1.88, 12.06, 0.01], [1.42, 2.79, 3.53], [0.86, 0.67, 6.15], [7.78, 10.8, 3.87], [2.98, 3.1, 9.02], [11.79, 2.12, 8.86], [8.46, 10.75, 0.51], [11.87, 9.43, 3.2], [11.7, 6.73, 4.85], [4.92, 12.15, 11.35], [5.92, 7.72, 3.08], [9.89, 3.81, 10.73], [0.81, 11.88, 9.64], [9.86, 0.48, 10.64], [4.96, 11.4, 2.35], [4.75, 9.54, 5.85], [8.03, 1.52, 4.92], [2.37, 9.17, 11.83], [1.33, 8.12, 8.73], [7.48, 10.08, 6.94], [5.05, 3.92, 6.29], [7.38, 1.81, 1.82], [2.58, 8.88, 2.36], [3.92, 2.76, 12.2]], "Sr": [[2.92, 1.33, 4.65], [3.5, 10.33, 3.92], [9.55, 5.64, 5.77], [10.83, 11.3, 9.04], [12.05, 8.05, 6.94], [4.02, 7.53, 1.0], [9.11, 0.72, 0.43], [6.41, 5.44, 7.73], [11.4, 4.62, 8.79], [4.98, 5.53, 4.26], [1.56, 7.53, 3.94], [4.98, 7.52, 10.28], [6.86, 10.67, 10.85], [5.02, 1.8, 9.88], [12.27, 0.88, 11.48], [6.6, 9.76, 1.72]]}}, "density": {"method": "The volume that VASP's r²SCAN+rVV10 gave after the learned potential's quench.", "known_error": "It was 4% from the measured density (root mean square) in 45 oxide glasses and dense films.", "g_per_cm3": 5.43}, "thermal_conductivity": {"method": "Calculated by the harmonic theory of Allen and Feldman, in r²SCAN+rVV10 without spin, by our plane-wave PAW DFT code. That relaxed the cell's atoms again at its volume, to 0.003 eV/Å, and found its force constants by perturbation theory, at 500 eV and Γ. They were interpolated to 4×4×4 wavevectors, with the long-ranged forces of the Born charges. A mode's diffusivity sums its couplings to the others by the heat flux, and we gave that sum's delta function a Gaussian's standard deviation of 0.73 meV, which is four spacings of the lower half of the modes. The modes have Bose–Einstein statistics, and the structure is frozen at every temperature. Anharmonicity, the long free paths of sound waves, any electrons' heat and a film's interfaces are left out.", "known_error": "It usually reads low, and it failed its check on films. For about 55 bulk oxide glasses at room temperature, it gave a median 0.8 of the measured value, and 0.65 to 1.1 for eight in ten. About a quarter of those were measured as diffusivities, which we multiplied by our own heat capacities. For 19 oxide and nitride films the median was 0.8 too, but that range was 0.5 to 1.6, and it predicted the changes between one laboratory's films no better than assuming none. In–Zn and In–Ga–Zn oxides read 0.45 to 0.75, and no oxide of Hf or Zr could be checked. Other temperatures are nearly unchecked, and the cold values can be much lower still, as Si₃N₄'s was at 100 K.", "cautions": ["Some of these results are doubtful; see the notes after them."], "at_300_k_w_per_m_k": 0.676, "along_x_y_and_z_at_300_k_w_per_m_k": [0.673, 0.661, 0.694], "by_temperature_w_per_m_k": {"100 K": 0.439, "150 K": 0.549, "200 K": 0.613, "250 K": 0.652, "300 K": 0.676, "400 K": 0.704, "500 K": 0.718, "600 K": 0.726}, "notes_on_the_results": {"cautions": ["In this cell, some interpolated modes away from Γ are imaginary, and are left out."]}}, "dielectric_response": {"method": "Perturbation theory in r²SCAN+rVV10 by our DFT code, on a shifted 2×2×2 mesh, with the ions' part from the harmonic modes at Γ. One soft mode can dominate that part in a cell.", "known_error": "These weren't themselves checked against measurements. In 356 oxide cells both constants were a median 2% above those of a method in VASP, whose static constant erred by about 25% against measured oxides. That one was 1.6 to 1.8 times too high for five of nine films with much La or Zr, and only 0.4 to 0.6 of the four highest measured constants, those of Nb₂O₅, SrTa₂O₆, LaLuO₃ and a bismuth borate.", "electronic_dielectric_constant": 3.86, "static_dielectric_constant": 23.6, "mean_born_charges_e": {"La": 3.86, "O": -2.53, "Sr": 2.42}}, "notes_on_the_results": {"remarks": ["2 of the 6 melts showed Bragg peaks at first, and ended amorphous only when cooled again, faster."]}, "run_times": ["r²SCAN+rVV10 relaxation, perturbation theory with a field and Allen–Feldman sums in our DFT code (102 atoms): 828 s on 16 vCPUs (AMD EPYC)."]}